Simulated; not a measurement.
{"material": "Rh₂Sb on AlGaN₂(000-1)", "family": "contacts to nitride semiconductors", "design": {"semiconductor": "AlGaN2", "face": "(000-1)", "contact": "Rh2Sb"}, "name": "Rh₂Sb on AlGaN₂(000-1)", "semiconductor": "AlGaN2", "semiconductor_face": "(000-1)", "contact": "Rh2Sb", "contact_structure": "relaxed from COD 7222905", "contact_space_group": "Pnma", "spin": "none, so any magnetic order is left out", "terminating_element": null, "segregated_element": null, "method": "Periodic cells of alternating semiconductor and contact, each with two interfaces and its own orientation of the contact, which takes the strain. The learned potential PET-MAD chose each cell's endings and arrangement. Our DFT code then relaxed all but the semiconductor's middle in r²SCAN (PAW, 480 eV). A barrier joins r²SCAN's Fermi level to the bulk's HSE06 band edges through the electrostatic potential in that middle, with spin–orbit coupling in the valence edge. It is the named face's, and the interface energy is the mean of that face's and the opposite one's. The interface energy is against the bulk semiconductor and the strained contact, whose strain energy is the learned potential's, at the chemical potentials given, which are in the middle of any range that is left free, and against the pure element for any added atoms. That with no reservoir has each cell at the potentials that favour it least, of those that the two crystals allow with the difference between the two mixed elements held as given. A relaxation has settled once its forces are under 0.12 eV/Å and the next step promises under 0.03 eV, or once they are under 0.35 eV/Å and two steps have gained under 0.03 eV.", "check_against_measurements": {"summary": "This method failed its comparison with measurements on such contacts. Against published electron barriers of 13 contacts on GaN and AlN, it was 1.16 eV off (root mean square), though studies of n-type and p-type layers differ by more than that among themselves. Within one study, the difference between two contacts was 1.00 eV off, which is worse than the 0.42 eV of predicting none. AlGaN₂, BN, most compounds and interface energies are unchecked. That comparison came before the search was made to favour stoichiometric faces, and a rerun of most of its cases was still worse than predicting none. The calculated gaps of GaN and AlN are 3.15 and 5.61 eV, against a measured 3.43 (Liu et al., MRS Proceedings) and 6.02 (Physical Review B 82, 075208, 2010). So these values are this method's, and aren't known to be a real contact's.", "properties": {}}, "notes": ["across this face the ordered alloy is a stack of pure planes, and each face is tried with only three of its four endings, so which parent compound's layer the contact meets, and a surplus of up to a plane, needn't be a preference", "on this polar face the barrier is rough, as the potential's slope in the semiconductor's middle is followed in a straight line to the face", "every interface is clean and at 0 K; the search lets the outer 3 to 4 Å of each crystal mix, which for a reactive metal can take up most or all of the contact, as that may be only 11 Å thick", "the search is short and can miss the lowest arrangement, and the barriers have no image lowering or band bending", "the k-mesh is shifted to leave out the zone's centre, so states at a band's very edge aren't sampled; a negative barrier means that the Fermi level lies in the band, and its size is rough", "VASP supplied the band edges' small steps from the k-mesh to the true extrema, and the spin–orbit shift", "the two mixed elements' chemical potentials differ as the energies of formation of AlN and GaN do, or as nearly as the contact allows", "in choosing the cells, any more or less N than a stoichiometric face has was priced at whichever end of the semiconductor's range of chemical potentials favours it least", "AlGaN₂ is an ordered crystal, which stands for the alloy with equal parts", "the search could add or remove outer atoms, so the element that meets the contact needn't be the one that usually ends this face"], "electron_barrier_eV": 2.89, "hole_barrier_eV": 1.29, "hse06_band_gap_eV": 4.18, "interface_energy_J_per_m2": 2.19, "interface_energy_with_no_reservoir_J_per_m2": 2.41, "values_are": "means over the cells", "cells_without_a_result": 0, "barrier_standard_error_eV": 0.19, "barrier_standard_error_is": "from the 0.27 eV by which such a contact's cells usually scatter", "chemical_potentials_against_the_elements_eV": {"Al": -2.6, "Ga": -0.65, "N": -0.65, "Rh": -0.28, "Sb": -0.55}, "cells": [{"contact_face": "(011)", "contact_strains_percent": [4.9, -6.1], "area_angstrom2": 51.4, "formula": "Al30Ga24N54Rh28Sb16", "electron_barrier_eV": 2.98, "hole_barrier_eV": 1.21, "interface_energy_J_per_m2": 2.07, "rough_electron_barrier_at_the_opposite_face_eV": 1.45, "k_mesh": [6, 4, 1], "largest_force_eV_per_angstrom": 0.084, "relaxation_settled": true, "thickest_mixed_layer_angstrom": 0.0, "contact_atoms": 44, "contact_atoms_over_3.6_angstrom_from_the_semiconductors": 32, "structure_from_the_learned_potential": {"lattice_angstrom": [[4.718, 2.724, 0.0], [-4.718, 8.172, 0.0], [-0.734, -3.887, 37.633]], "species": ["Rh", "Rh", "Rh", "Rh", "Rh", "Rh", "Sb", "Sb", "Sb", "Sb", "Rh", "Rh", "Al", "Al", "Al", "N", "Al", "N", "N", "N", "N", "N", "Al", "Al", "Ga", "Ga", "Ga", "Ga", "Ga", "N", "N", "N", "N", "N", "N", "Ga", "Al", "Al", "Al", "Al", "Al", "Al", "N", "N", "N", "N", "N", "N", "Ga", "Ga", "Ga", "Ga", "Ga", "Ga", "N", "N", "N", "N", "N", "N", "Al", "Al", "Al", "Al", "Al", "Al", "N", "N", "N", "N", "N", "N", "Ga", "Ga", "Ga", "Ga", "Ga", "Ga", "N", "N", "N", "N", "N", "N", "Al", "Al", "Al", "Al", "Al", "Al", "N", "N", "N", "N", "N", "N", "Ga", "Ga", "Ga", "Ga", "Ga", "Ga", "N", "N", "N", "N", "N", "N", "Al", "Al", "Al", "Al", "Al", "Al", "N", "N", "N", "N", "N", "N", "Rh", "Rh", "Sb", "Sb", "Rh", "Sb", "Sb", "Rh", "Rh", "Rh", "Rh", "Rh", "Rh", "Rh", "Sb", "Sb", "Sb", "Sb", "Rh", "Rh", "Rh", "Rh", "Rh", "Rh", "Rh", "Rh", "Sb", "Sb", "Sb", "Sb", "Rh", "Rh"], "cartesian_positions_angstrom": [[0.162, 9.931, -15.356], [0.552, 4.703, -15.372], [-1.838, 7.923, -15.19], [-1.424, 2.714, -15.211], [2.474, 2.838, -14.06], [0.796, 7.319, -14.037], [-1.464, 5.563, -13.791], [0.411, 1.208, -13.774], [1.97, 5.216, -12.994], [-1.018, 8.968, -12.958], [-3.273, 7.158, -12.704], [-0.075, 3.566, -12.665], [-3.18, 5.539, -10.56], [3.233, 5.496, -10.487], [-4.644, 8.09, -10.541], [0.028, 3.636, -9.756], [-1.653, 8.128, -10.426], [3.176, 3.615, -10.062], [1.578, 6.391, -10.014], [-1.545, 6.312, -9.925], [-3.17, 9.122, -9.913], [-0.056, 9.037, -9.857], [1.522, 2.764, -10.508], [0.018, 5.373, -10.457], [3.154, 3.624, -7.981], [1.574, 6.37, -7.966], [-0.011, 9.069, -7.902], [-1.568, 6.342, -7.914], [-3.155, 9.092, -7.916], [0.014, 5.469, -7.271], [1.604, 2.725, -7.27], [3.127, 5.433, -7.302], [-0.007, 10.9, -7.296], [1.576, 8.166, -7.287], [-1.591, 8.161, -7.286], [0.011, 3.632, -7.819], [1.575, 8.168, -5.375], [-1.576, 8.168, -5.375], [3.138, 5.44, -5.38], [0.007, 5.459, -5.366], [-0.002, 0.003, -5.379], [1.587, 2.723, -5.364], [-0.002, 9.079, -4.826], [-3.146, 9.078, -4.819], [1.578, 6.356, -4.814], [-1.573, 6.353, -4.818], [3.15, 3.632, -4.813], [-0.001, 3.631, -4.832], [0.0, 9.08, -2.846], [-3.145, 9.08, -2.846], [1.573, 6.356, -2.846], [-1.573, 6.356, -2.846], [3.145, 3.632, -2.846], [0.0, 3.632, -2.846], [1.573, 8.172, -2.178], [-1.573, 8.172, -2.178], [3.145, 5.448, -2.178], [0.0, 5.448, -2.178], [0.0, 0.0, -2.178], [1.573, 2.724, -2.178], [1.573, 8.172, -0.286], [-1.573, 8.172, -0.286], [3.145, 5.448, -0.286], [0.0, 5.448, -0.286], [0.0, 0.0, -0.286], [1.573, 2.724, -0.286], [0.0, 9.08, 0.286], [-3.145, 9.08, 0.286], [1.573, 6.356, 0.286], [-1.573, 6.356, 0.286], [3.145, 3.632, 0.286], [0.0, 3.632, 0.286], [0.0, 9.08, 2.252], [-3.145, 9.08, 2.252], [1.573, 6.356, 2.252], [-1.573, 6.356, 2.252], [3.145, 3.632, 2.252], [0.0, 3.632, 2.252], [1.573, 8.172, 2.919], [-1.573, 8.172, 2.919], [3.145, 5.448, 2.919], [0.0, 5.448, 2.919], [0.0, 0.0, 2.919], [1.573, 2.724, 2.919], [1.575, 8.173, 4.818], [-1.571, 8.171, 4.812], [3.146, 5.45, 4.812], [0.0, 5.449, 4.818], [0.003, 0.0, 4.816], [1.572, 2.724, 4.819], [-0.001, 9.078, 5.386], [-3.141, 9.075, 5.384], [1.574, 6.357, 5.387], [-1.572, 6.36, 5.391], [3.148, 3.634, 5.379], [-0.004, 3.632, 5.384], [3.147, 3.638, 7.342], [1.574, 6.356, 7.354], [-0.007, 9.076, 7.352], [-3.134, 9.074, 7.353], [-1.566, 6.367, 7.362], [-0.011, 3.63, 7.355], [1.575, 2.727, 7.965], [0.004, 5.448, 7.999], [-4.718, 8.171, 7.994], [-3.144, 5.454, 8.003], [3.134, 5.443, 8.032], [-1.569, 8.175, 8.05], [1.529, 2.729, 9.856], [-0.009, 5.398, 9.905], [-4.687, 8.162, 9.886], [-3.131, 5.495, 9.893], [-1.543, 2.738, 9.95], [-1.559, 8.18, 9.984], [0.007, 3.612, 10.434], [1.561, 0.935, 10.411], [3.139, 3.607, 10.426], [1.563, 6.378, 10.446], [-1.544, 6.34, 10.447], [0.021, 9.098, 10.486], [1.046, 1.496, 12.411], [-1.342, 5.918, 12.523], [1.135, 6.778, 12.51], [3.157, 3.047, 12.508], [0.227, 9.248, 12.652], [-0.175, 3.71, 13.554], [-2.459, 7.871, 13.67], [2.35, 5.038, 13.953], [-2.748, 5.188, 14.849], [1.707, 2.396, 14.976], [4.451, 3.074, 14.934], [-0.087, 6.037, 15.12], [-0.791, 3.376, 16.183], [-2.388, 7.834, 16.201], [-0.045, 8.887, 16.091], [1.852, 4.559, 16.448], [-1.395, 5.66, 17.349], [0.566, 1.348, 17.267], [1.204, 6.917, 17.503], [3.026, 2.325, 17.445], [-3.851, 7.027, 18.519], [0.513, 4.207, 18.633], [-1.168, 7.883, 18.796], [3.263, 4.91, 18.811], [-1.902, 5.195, 19.874], [1.23, 1.488, 19.789], [3.596, 2.52, 20.016], [0.766, 6.376, 20.054], [-2.468, 7.52, 21.038], [-0.503, 3.184, 21.048], [0.201, 8.696, 21.222], [1.866, 4.179, 21.23]]}, "structure_relaxed_in_r2scan": {"lattice_angstrom": [[4.718, 2.724, 0.0], [-4.718, 8.172, 0.0], [-0.748, -3.832, 37.595]], "species": ["Rh", "Rh", "Rh", "Rh", "Rh", "Rh", "Sb", "Sb", "Sb", "Sb", "Rh", "Rh", "Al", "Al", "Al", "N", "Al", "N", "N", "N", "N", "N", "Al", "Al", "Ga", "Ga", "Ga", "Ga", "Ga", "N", "N", "N", "N", "N", "N", "Ga", "Al", "Al", "Al", "Al", "Al", "Al", "N", "N", "N", "N", "N", "N", "Ga", "Ga", "Ga", "Ga", "Ga", "Ga", "N", "N", "N", "N", "N", "N", "Al", "Al", "Al", "Al", "Al", "Al", "N", "N", "N", "N", "N", "N", "Ga", "Ga", "Ga", "Ga", "Ga", "Ga", "N", "N", "N", "N", "N", "N", "Al", "Al", "Al", "Al", "Al", "Al", "N", "N", "N", "N", "N", "N", "Ga", "Ga", "Ga", "Ga", "Ga", "Ga", "N", "N", "N", "N", "N", "N", "Al", "Al", "Al", "Al", "Al", "Al", "N", "N", "N", "N", "N", "N", "Rh", "Rh", "Sb", "Sb", "Rh", "Sb", "Sb", "Rh", "Rh", "Rh", "Rh", "Rh", "Rh", "Rh", "Sb", "Sb", "Sb", "Sb", "Rh", "Rh", "Rh", "Rh", "Rh", "Rh", "Rh", "Rh", "Sb", "Sb", "Sb", "Sb", "Rh", "Rh"], "cartesian_positions_angstrom": [[0.111, 9.972, -15.326], [0.558, 4.74, -15.371], [-1.818, 7.822, -15.156], [-1.358, 2.663, -15.166], [2.45, 2.816, -14.033], [0.847, 7.316, -14.04], [-1.471, 5.542, -13.809], [0.428, 1.224, -13.764], [2.024, 5.242, -12.98], [-1.028, 8.941, -12.972], [-3.319, 7.118, -12.722], [0.02, 3.624, -12.69], [-3.179, 5.546, -10.573], [3.217, 5.488, -10.465], [-4.645, 8.093, -10.56], [0.014, 3.634, -9.745], [-1.636, 8.145, -10.415], [3.17, 3.613, -10.028], [1.573, 6.393, -9.991], [-1.544, 6.32, -9.924], [-3.17, 9.124, -9.914], [-0.049, 9.047, -9.843], [1.508, 2.773, -10.536], [0.017, 5.365, -10.485], [3.152, 3.62, -7.998], [1.569, 6.372, -7.981], [-0.008, 9.073, -7.908], [-1.566, 6.341, -7.937], [-3.159, 9.097, -7.938], [0.013, 5.471, -7.263], [1.602, 2.725, -7.262], [3.122, 5.431, -7.294], [-0.007, 10.904, -7.287], [1.579, 8.167, -7.28], [-1.594, 8.161, -7.283], [0.008, 3.633, -7.834], [1.575, 8.169, -5.38], [-1.58, 8.169, -5.382], [3.134, 5.44, -5.386], [0.004, 5.459, -5.37], [-0.004, 0.004, -5.385], [1.586, 2.722, -5.37], [-0.002, 9.079, -4.821], [-3.148, 9.078, -4.811], [1.576, 6.358, -4.806], [-1.574, 6.356, -4.81], [3.149, 3.633, -4.805], [-0.002, 3.63, -4.825], [0.0, 9.08, -2.846], [-3.145, 9.08, -2.846], [1.573, 6.356, -2.846], [-1.573, 6.356, -2.846], [3.145, 3.632, -2.846], [0.0, 3.632, -2.846], [1.573, 8.172, -2.178], [-1.573, 8.172, -2.178], [3.145, 5.448, -2.178], [0.0, 5.448, -2.178], [0.0, 0.0, -2.178], [1.573, 2.724, -2.178], [1.573, 8.172, -0.286], [-1.573, 8.172, -0.286], [3.145, 5.448, -0.286], [0.0, 5.448, -0.286], [0.0, 0.0, -0.286], [1.573, 2.724, -0.286], [0.0, 9.08, 0.286], [-3.145, 9.08, 0.286], [1.573, 6.356, 0.286], [-1.573, 6.356, 0.286], [3.145, 3.632, 0.286], [0.0, 3.632, 0.286], [0.0, 9.08, 2.252], [-3.145, 9.08, 2.252], [1.573, 6.356, 2.252], [-1.573, 6.356, 2.252], [3.145, 3.632, 2.252], [0.0, 3.632, 2.252], [1.573, 8.172, 2.919], [-1.573, 8.172, 2.919], [3.145, 5.448, 2.919], [0.0, 5.448, 2.919], [0.0, 0.0, 2.919], [1.573, 2.724, 2.919], [1.574, 8.172, 4.822], [-1.573, 8.17, 4.816], [3.145, 5.449, 4.816], [-0.001, 5.447, 4.823], [0.001, -0.0, 4.819], [1.572, 2.723, 4.824], [-0.003, 9.077, 5.38], [-3.142, 9.076, 5.379], [1.574, 6.356, 5.383], [-1.573, 6.358, 5.387], [3.148, 3.635, 5.374], [-0.005, 3.63, 5.382], [3.148, 3.638, 7.342], [1.572, 6.352, 7.355], [-0.009, 9.073, 7.348], [-3.133, 9.072, 7.352], [-1.567, 6.364, 7.363], [-0.012, 3.626, 7.358], [1.578, 2.724, 7.961], [0.003, 5.444, 7.995], [-4.717, 8.168, 7.985], [-3.147, 5.451, 7.995], [3.132, 5.442, 8.032], [-1.569, 8.173, 8.041], [1.537, 2.723, 9.851], [-0.014, 5.398, 9.903], [-4.685, 8.158, 9.88], [-3.134, 5.493, 9.888], [-1.549, 2.736, 9.957], [-1.567, 8.175, 9.978], [0.01, 3.604, 10.426], [1.558, 0.929, 10.411], [3.146, 3.601, 10.422], [1.551, 6.381, 10.448], [-1.55, 6.339, 10.434], [0.017, 9.095, 10.486], [1.044, 1.597, 12.397], [-1.349, 5.893, 12.528], [1.09, 6.763, 12.494], [3.162, 3.071, 12.491], [0.212, 9.229, 12.636], [-0.181, 3.722, 13.606], [-2.507, 7.884, 13.605], [2.363, 5.07, 13.943], [-2.742, 5.172, 14.829], [1.691, 2.424, 14.973], [4.481, 2.998, 14.907], [-0.051, 6.0, 15.128], [-0.824, 3.396, 16.217], [-2.356, 7.833, 16.139], [-0.019, 8.857, 16.083], [1.852, 4.544, 16.453], [-1.393, 5.686, 17.353], [0.588, 1.328, 17.226], [1.257, 6.92, 17.5], [3.04, 2.285, 17.399], [-3.833, 7.074, 18.49], [0.471, 4.241, 18.636], [-1.124, 7.879, 18.776], [3.28, 4.864, 18.755], [-1.941, 5.23, 19.885], [1.264, 1.538, 19.755], [3.624, 2.532, 19.98], [0.763, 6.388, 20.054], [-2.475, 7.578, 21.009], [-0.52, 3.213, 20.999], [0.237, 8.726, 21.18], [1.867, 4.152, 21.148]]}}, {"contact_face": "(001)", "contact_strains_percent": [0.5, -6.1], "area_angstrom2": 68.5, "formula": "Al40Ga32N72Rh52Sb30", "electron_barrier_eV": 2.81, "hole_barrier_eV": 1.38, "interface_energy_J_per_m2": 2.32, "rough_electron_barrier_at_the_opposite_face_eV": 0.77, "k_mesh": [6, 2, 1], "largest_force_eV_per_angstrom": 0.094, "relaxation_settled": true, "thickest_mixed_layer_angstrom": 0.0, "contact_atoms": 82, "contact_atoms_over_3.6_angstrom_from_the_semiconductors": 71, "structure_from_the_learned_potential": {"lattice_angstrom": [[4.718, 2.724, 0.0], [-6.291, 10.896, 0.0], [-1.648, 2.696, 43.288]], "species": ["Rh", "Rh", "Rh", "Rh", "Rh", "Rh", "Sb", "Sb", "Sb", "Rh", "Rh", "Rh", "Rh", "Sb", "Sb", "Sb", "Al", "Al", "Al", "Al", "Al", "N", "N", "N", "N", "N", "N", "N", "N", "Al", "Al", "Al", "Ga", "Ga", "Ga", "Ga", "Ga", "Ga", "N", "N", "N", "N", "N", "N", "N", "N", "Ga", "Ga", "Al", "Al", "Al", "Al", "Al", "Al", "Al", "Al", "N", "N", "N", "N", "N", "N", "N", "N", "Ga", "Ga", "Ga", "Ga", "Ga", "Ga", "Ga", "Ga", "N", "N", "N", "N", "N", "N", "N", "N", "Al", "Al", "Al", "Al", "Al", "Al", "Al", "Al", "N", "N", "N", "N", "N", "N", "N", "N", "Ga", "Ga", "Ga", "Ga", "Ga", "Ga", "Ga", "Ga", "N", "N", "N", "N", "N", "N", "N", "N", "Al", "Al", "Al", "Al", "Al", "Al", "Al", "Al", "N", "N", "N", "N", "N", "N", "N", "N", "Ga", "Ga", "Ga", "Ga", "Ga", "Ga", "Ga", "Ga", "N", "N", "N", "N", "N", "N", "N", "N", "Al", "Al", "Al", "Al", "Al", "Al", "Al", "Al", "N", "N", "N", "N", "N", "N", "N", "N", "Sb", "Sb", "Sb", "Rh", "Rh", "Rh", "Rh", "Rh", "Rh", "Sb", "Sb", "Sb", "Rh", "Rh", "Rh", "Rh", "Rh", "Rh", "Sb", "Sb", "Sb", "Rh", "Rh", "Rh", "Rh", "Rh", "Rh", "Sb", "Sb", "Sb", "Rh", "Rh", "Rh", "Rh", "Rh", "Rh", "Sb", "Sb", "Sb", "Rh", "Rh", "Rh", "Rh", "Rh", "Rh", "Sb", "Sb", "Sb", "Rh", "Rh", "Rh", "Rh", "Rh", "Rh", "Sb", "Sb", "Sb", "Rh", "Rh", "Rh", "Rh", "Rh", "Rh", "Sb", "Sb", "Sb"], "cartesian_positions_angstrom": [[-1.938, 4.224, -16.048], [-4.084, 7.871, -16.015], [-6.144, 11.472, -16.03], [0.454, 5.616, -15.434], [-3.788, 12.881, -15.44], [-1.69, 9.197, -15.382], [-1.618, 11.692, -14.564], [2.584, 4.386, -14.5], [0.421, 8.067, -14.481], [-4.075, 10.294, -14.279], [-2.058, 6.561, -14.341], [0.069, 2.969, -14.345], [-2.642, 3.874, -12.877], [-3.048, 8.391, -12.809], [-5.167, 12.113, -12.764], [-0.384, 5.117, -12.993], [3.073, 5.532, -10.612], [-1.611, 8.195, -10.485], [-3.146, 10.9, -10.307], [0.033, 5.452, -10.364], [1.596, 2.675, -10.438], [0.028, 9.042, -10.039], [-1.538, 11.816, -10.066], [-3.147, 9.108, -9.803], [3.148, 3.667, -10.025], [1.563, 6.331, -9.782], [-1.591, 6.353, -9.982], [1.606, 0.895, -9.772], [0.008, 3.599, -9.955], [0.076, 10.876, -10.518], [-1.53, 13.684, -10.5], [1.61, 8.045, -10.615], [-3.138, 9.077, -7.854], [-0.013, 3.627, -7.931], [1.579, 6.355, -7.851], [3.141, 3.653, -7.971], [-1.585, 6.35, -7.95], [1.576, 0.911, -7.822], [-4.723, 8.148, -7.307], [4.699, 2.719, -7.296], [1.57, 8.185, -7.28], [1.575, 2.75, -7.298], [-0.019, 5.442, -7.294], [-1.553, 8.161, -7.307], [-3.115, 10.904, -7.264], [-1.558, 2.711, -7.272], [0.012, 9.057, -7.979], [-1.552, 11.81, -7.932], [-0.003, 10.887, -5.375], [-3.132, 10.897, -5.354], [1.565, 8.178, -5.37], [-1.564, 8.163, -5.38], [3.153, 5.446, -5.363], [-0.006, 5.449, -5.376], [-0.009, -0.003, -5.367], [1.573, 2.741, -5.374], [-1.566, 11.806, -4.819], [-4.72, 11.807, -4.84], [-0.007, 9.082, -4.821], [-3.145, 9.075, -4.836], [1.574, 6.356, -4.831], [-1.579, 6.352, -4.823], [3.147, 3.63, -4.818], [0.002, 3.636, -4.82], [-1.573, 11.804, -2.846], [-4.718, 11.804, -2.846], [0.0, 9.08, -2.846], [-3.145, 9.08, -2.846], [1.573, 6.356, -2.846], [-1.573, 6.356, -2.846], [3.145, 3.632, -2.846], [0.0, 3.632, -2.846], [0.0, 10.896, -2.178], [-3.145, 10.896, -2.178], [1.573, 8.172, -2.178], [-1.573, 8.172, -2.178], [3.145, 5.448, -2.178], [0.0, 5.448, -2.178], [0.0, 0.0, -2.178], [1.573, 2.724, -2.178], [0.0, 10.896, -0.286], [-3.145, 10.896, -0.286], [1.573, 8.172, -0.286], [-1.573, 8.172, -0.286], [3.145, 5.448, -0.286], [0.0, 5.448, -0.286], [0.0, 0.0, -0.286], [1.573, 2.724, -0.286], [-1.573, 11.804, 0.286], [-4.718, 11.804, 0.286], [0.0, 9.08, 0.286], [-3.145, 9.08, 0.286], [1.573, 6.356, 0.286], [-1.573, 6.356, 0.286], [3.145, 3.632, 0.286], [0.0, 3.632, 0.286], [-1.573, 11.804, 2.252], [-4.718, 11.804, 2.252], [0.0, 9.08, 2.252], [-3.145, 9.08, 2.252], [1.573, 6.356, 2.252], [-1.573, 6.356, 2.252], [3.145, 3.632, 2.252], [0.0, 3.632, 2.252], [0.0, 10.896, 2.919], [-3.145, 10.896, 2.919], [1.573, 8.172, 2.919], [-1.573, 8.172, 2.919], [3.145, 5.448, 2.919], [0.0, 5.448, 2.919], [0.0, 0.0, 2.919], [1.573, 2.724, 2.919], [0.001, 10.896, 4.824], [-3.146, 10.898, 4.813], [1.571, 8.171, 4.822], [-1.57, 8.173, 4.814], [3.15, 5.451, 4.815], [-0.0, 5.447, 4.814], [0.001, 0.001, 4.815], [1.579, 2.726, 4.821], [-1.578, 11.807, 5.384], [-4.72, 11.803, 5.387], [-0.004, 9.078, 5.387], [-3.14, 9.085, 5.381], [1.573, 6.348, 5.384], [-1.57, 6.357, 5.381], [3.153, 3.637, 5.394], [0.003, 3.631, 5.388], [-1.561, 6.365, 7.35], [-3.13, 9.089, 7.35], [1.567, 6.354, 7.352], [-1.581, 11.803, 7.352], [3.155, 3.636, 7.361], [-4.715, 11.798, 7.351], [-0.006, 3.638, 7.354], [-0.014, 9.071, 7.361], [-4.71, 8.182, 7.955], [-3.135, 5.453, 7.971], [1.574, 2.725, 7.97], [0.002, 5.445, 8.029], [-1.586, 8.164, 8.04], [3.136, 5.454, 8.026], [-1.566, 13.61, 8.031], [-3.151, 10.903, 8.039], [-4.657, 8.135, 9.828], [-3.15, 5.524, 9.853], [1.538, 2.714, 9.861], [-1.539, 2.777, 9.929], [-6.229, 10.886, 9.933], [-0.016, 5.403, 9.949], [-3.184, 10.906, 9.962], [-1.556, 8.178, 9.989], [0.004, 9.095, 10.386], [3.152, 3.631, 10.385], [1.548, 6.408, 10.43], [0.03, 3.596, 10.483], [-1.533, 11.747, 10.442], [1.551, 0.96, 10.501], [-3.162, 9.093, 10.479], [-1.564, 6.332, 10.491], [1.132, 7.023, 12.446], [-1.148, 10.958, 12.429], [3.125, 3.554, 12.473], [0.901, 2.136, 12.488], [-3.338, 9.4, 12.604], [-1.324, 5.922, 12.608], [0.436, 9.245, 13.727], [2.559, 5.557, 13.954], [-1.681, 12.953, 13.937], [0.046, 4.147, 14.038], [-4.142, 11.44, 14.073], [-2.037, 7.827, 14.108], [-1.96, 10.309, 15.029], [0.137, 6.632, 15.037], [2.175, 2.992, 15.078], [-2.209, 5.284, 15.522], [-4.309, 8.944, 15.53], [-0.144, 1.656, 15.663], [2.403, 5.56, 16.553], [0.328, 9.186, 16.382], [-1.772, 12.8, 16.542], [0.17, 4.274, 16.747], [-1.91, 7.894, 16.746], [-4.006, 11.519, 16.76], [2.86, 3.384, 17.912], [0.777, 7.083, 17.876], [-1.267, 10.634, 17.875], [0.668, 2.126, 18.211], [-1.411, 5.77, 18.194], [-3.498, 9.392, 18.195], [-1.506, 3.3, 19.052], [-3.584, 6.929, 19.033], [-5.686, 10.547, 19.049], [0.852, 4.66, 19.731], [-1.232, 8.292, 19.723], [-3.333, 11.911, 19.732], [3.038, 3.492, 20.561], [0.948, 7.132, 20.547], [-1.146, 10.76, 20.546], [0.523, 2.039, 20.866], [-1.57, 5.683, 20.861], [-3.659, 9.302, 20.861], [2.571, 5.646, 21.99], [0.476, 9.279, 21.99], [-1.622, 12.906, 21.99], [0.055, 4.195, 22.293], [-2.037, 7.827, 22.296], [-4.136, 11.452, 22.296], [2.235, 3.027, 23.125], [0.145, 6.666, 23.124], [-1.952, 10.298, 23.125], [-0.124, 1.662, 23.817], [-2.219, 5.306, 23.81], [-4.315, 8.932, 23.814], [2.42, 5.555, 24.646], [0.324, 9.193, 24.656], [-1.779, 12.816, 24.651], [0.22, 4.276, 24.943], [-1.872, 7.931, 24.952], [-3.983, 11.548, 24.952], [2.876, 3.402, 26.086], [0.814, 7.036, 26.098], [-1.296, 10.689, 26.115], [0.668, 2.12, 26.378], [-1.417, 5.76, 26.341], [-3.524, 9.398, 26.357]]}, "structure_relaxed_in_r2scan": {"lattice_angstrom": [[4.718, 2.724, 0.0], [-6.291, 10.896, 0.0], [-1.599, 2.67, 43.249]], "species": ["Rh", "Rh", "Rh", "Rh", "Rh", "Rh", "Sb", "Sb", "Sb", "Rh", "Rh", "Rh", "Rh", "Sb", "Sb", "Sb", "Al", "Al", "Al", "Al", "Al", "N", "N", "N", "N", "N", "N", "N", "N", "Al", "Al", "Al", "Ga", "Ga", "Ga", "Ga", "Ga", "Ga", "N", "N", "N", "N", "N", "N", "N", "N", "Ga", "Ga", "Al", "Al", "Al", "Al", "Al", "Al", "Al", "Al", "N", "N", "N", "N", "N", "N", "N", "N", "Ga", "Ga", "Ga", "Ga", "Ga", "Ga", "Ga", "Ga", "N", "N", "N", "N", "N", "N", "N", "N", "Al", "Al", "Al", "Al", "Al", "Al", "Al", "Al", "N", "N", "N", "N", "N", "N", "N", "N", "Ga", "Ga", "Ga", "Ga", "Ga", "Ga", "Ga", "Ga", "N", "N", "N", "N", "N", "N", "N", "N", "Al", "Al", "Al", "Al", "Al", "Al", "Al", "Al", "N", "N", "N", "N", "N", "N", "N", "N", "Ga", "Ga", "Ga", "Ga", "Ga", "Ga", "Ga", "Ga", "N", "N", "N", "N", "N", "N", "N", "N", "Al", "Al", "Al", "Al", "Al", "Al", "Al", "Al", "N", "N", "N", "N", "N", "N", "N", "N", "Sb", "Sb", "Sb", "Rh", "Rh", "Rh", "Rh", "Rh", "Rh", "Sb", "Sb", "Sb", "Rh", "Rh", "Rh", "Rh", "Rh", "Rh", "Sb", "Sb", "Sb", "Rh", "Rh", "Rh", "Rh", "Rh", "Rh", "Sb", "Sb", "Sb", "Rh", "Rh", "Rh", "Rh", "Rh", "Rh", "Sb", "Sb", "Sb", "Rh", "Rh", "Rh", "Rh", "Rh", "Rh", "Sb", "Sb", "Sb", "Rh", "Rh", "Rh", "Rh", "Rh", "Rh", "Sb", "Sb", "Sb", "Rh", "Rh", "Rh", "Rh", "Rh", "Rh", "Sb", "Sb", "Sb"], "cartesian_positions_angstrom": [[-2.022, 4.244, -16.073], [-4.182, 7.875, -15.959], [-6.248, 11.457, -15.956], [0.371, 5.627, -15.373], [-3.914, 12.874, -15.278], [-1.789, 9.188, -15.279], [-1.704, 11.693, -14.518], [2.472, 4.387, -14.487], [0.343, 8.066, -14.489], [-4.195, 10.257, -14.124], [-2.168, 6.513, -14.313], [-0.128, 2.988, -14.309], [-2.673, 3.877, -12.827], [-2.966, 8.426, -12.779], [-5.156, 12.239, -12.772], [-0.454, 5.154, -12.956], [3.089, 5.536, -10.611], [-1.587, 8.204, -10.474], [-3.138, 10.894, -10.346], [0.044, 5.461, -10.346], [1.603, 2.678, -10.472], [0.047, 9.049, -10.002], [-1.527, 11.819, -10.055], [-3.132, 9.111, -9.797], [3.152, 3.671, -10.001], [1.578, 6.349, -9.78], [-1.575, 6.363, -9.945], [1.612, 0.89, -9.789], [0.015, 3.609, -9.944], [0.099, 10.876, -10.543], [-1.531, 13.698, -10.54], [1.632, 8.062, -10.612], [-3.132, 9.083, -7.866], [0.002, 3.615, -7.948], [1.587, 6.357, -7.862], [3.15, 3.65, -7.983], [-1.58, 6.355, -7.949], [1.587, 0.908, -7.861], [-4.721, 8.157, -7.298], [4.709, 2.718, -7.297], [1.578, 8.187, -7.266], [1.589, 2.742, -7.285], [-0.012, 5.434, -7.285], [-1.543, 8.167, -7.288], [-3.105, 10.911, -7.265], [-1.551, 2.71, -7.266], [0.025, 9.064, -7.984], [-1.544, 11.813, -7.968], [-0.0, 10.889, -5.382], [-3.128, 10.901, -5.366], [1.577, 8.179, -5.37], [-1.557, 8.168, -5.38], [3.157, 5.442, -5.37], [-0.003, 5.442, -5.379], [-0.003, -0.003, -5.381], [1.581, 2.734, -5.379], [-1.561, 11.806, -4.813], [-4.715, 11.804, -4.829], [0.004, 9.082, -4.812], [-3.14, 9.077, -4.829], [1.576, 6.354, -4.824], [-1.567, 6.357, -4.814], [3.152, 3.629, -4.812], [0.007, 3.631, -4.813], [-1.573, 11.804, -2.846], [-4.718, 11.804, -2.846], [0.0, 9.08, -2.846], [-3.145, 9.08, -2.846], [1.573, 6.356, -2.846], [-1.573, 6.356, -2.846], [3.145, 3.632, -2.846], [0.0, 3.632, -2.846], [0.0, 10.896, -2.178], [-3.145, 10.896, -2.178], [1.573, 8.172, -2.178], [-1.573, 8.172, -2.178], [3.145, 5.448, -2.178], [0.0, 5.448, -2.178], [0.0, 0.0, -2.178], [1.573, 2.724, -2.178], [0.0, 10.896, -0.286], [-3.145, 10.896, -0.286], [1.573, 8.172, -0.286], [-1.573, 8.172, -0.286], [3.145, 5.448, -0.286], [0.0, 5.448, -0.286], [0.0, 0.0, -0.286], [1.573, 2.724, -0.286], [-1.573, 11.804, 0.286], [-4.718, 11.804, 0.286], [0.0, 9.08, 0.286], [-3.145, 9.08, 0.286], [1.573, 6.356, 0.286], [-1.573, 6.356, 0.286], [3.145, 3.632, 0.286], [0.0, 3.632, 0.286], [-1.573, 11.804, 2.252], [-4.718, 11.804, 2.252], [0.0, 9.08, 2.252], [-3.145, 9.08, 2.252], [1.573, 6.356, 2.252], [-1.573, 6.356, 2.252], [3.145, 3.632, 2.252], [0.0, 3.632, 2.252], [0.0, 10.896, 2.919], [-3.145, 10.896, 2.919], [1.573, 8.172, 2.919], [-1.573, 8.172, 2.919], [3.145, 5.448, 2.919], [0.0, 5.448, 2.919], [0.0, 0.0, 2.919], [1.573, 2.724, 2.919], [-0.002, 10.892, 4.826], [-3.147, 10.893, 4.815], [1.57, 8.17, 4.825], [-1.573, 8.17, 4.816], [3.143, 5.446, 4.817], [-0.002, 5.446, 4.816], [-0.002, -0.003, 4.816], [1.572, 2.722, 4.825], [-1.58, 11.803, 5.383], [-4.721, 11.797, 5.38], [-0.006, 9.074, 5.382], [-3.143, 9.082, 5.379], [1.57, 6.348, 5.384], [-1.57, 6.355, 5.379], [3.149, 3.632, 5.386], [-0.006, 3.63, 5.381], [-1.566, 6.357, 7.351], [-3.135, 9.083, 7.35], [1.562, 6.344, 7.355], [-1.588, 11.797, 7.353], [3.153, 3.632, 7.358], [-4.72, 11.79, 7.347], [-0.011, 3.632, 7.35], [-0.022, 9.063, 7.361], [-4.716, 8.175, 7.95], [-3.142, 5.444, 7.963], [1.574, 2.719, 7.959], [-0.003, 5.434, 8.027], [-1.594, 8.156, 8.033], [3.134, 5.448, 8.027], [-1.571, 13.604, 8.029], [-3.158, 10.897, 8.032], [-4.662, 8.122, 9.826], [-3.16, 5.519, 9.845], [1.54, 2.704, 9.841], [-1.55, 2.767, 9.932], [-6.235, 10.879, 9.932], [-0.027, 5.395, 9.949], [-3.195, 10.893, 9.956], [-1.569, 8.167, 9.988], [-0.008, 9.082, 10.374], [3.143, 3.619, 10.379], [1.532, 6.403, 10.437], [0.031, 3.575, 10.478], [-1.543, 11.731, 10.442], [1.543, 0.958, 10.495], [-3.176, 9.087, 10.477], [-1.574, 6.316, 10.486], [1.127, 7.014, 12.436], [-1.172, 10.982, 12.418], [3.11, 3.554, 12.461], [0.834, 2.18, 12.452], [-3.383, 9.41, 12.62], [-1.358, 5.896, 12.626], [0.457, 9.277, 13.705], [2.665, 5.618, 13.9], [-1.609, 13.016, 13.896], [0.101, 4.197, 14.054], [-4.114, 11.501, 14.062], [-2.031, 7.845, 14.098], [-1.945, 10.34, 14.96], [0.175, 6.658, 14.966], [2.215, 3.029, 14.995], [-2.182, 5.321, 15.555], [-4.282, 8.962, 15.554], [-0.104, 1.686, 15.705], [2.414, 5.576, 16.523], [0.339, 9.203, 16.384], [-1.763, 12.815, 16.518], [0.202, 4.303, 16.739], [-1.877, 7.923, 16.718], [-3.972, 11.537, 16.74], [2.843, 3.384, 17.882], [0.756, 7.066, 17.854], [-1.3, 10.633, 17.853], [0.676, 2.133, 18.232], [-1.413, 5.779, 18.201], [-3.499, 9.398, 18.201], [-1.522, 3.298, 19.013], [-3.609, 6.922, 18.977], [-5.705, 10.541, 19.01], [0.841, 4.648, 19.764], [-1.25, 8.284, 19.753], [-3.352, 11.911, 19.764], [3.046, 3.499, 20.55], [0.949, 7.136, 20.536], [-1.144, 10.762, 20.535], [0.505, 2.032, 20.887], [-1.585, 5.672, 20.866], [-3.679, 9.299, 20.865], [2.592, 5.665, 21.994], [0.503, 9.295, 21.99], [-1.596, 12.919, 21.996], [0.063, 4.201, 22.308], [-2.035, 7.83, 22.305], [-4.128, 11.461, 22.308], [2.262, 3.046, 23.096], [0.164, 6.685, 23.09], [-1.928, 10.306, 23.09], [-0.096, 1.686, 23.874], [-2.19, 5.305, 23.841], [-4.299, 8.957, 23.841], [2.437, 5.555, 24.654], [0.332, 9.196, 24.643], [-1.77, 12.841, 24.655], [0.264, 4.285, 24.966], [-1.844, 7.94, 24.972], [-3.956, 11.594, 24.966], [2.858, 3.392, 26.087], [0.796, 7.012, 26.077], [-1.328, 10.69, 26.076], [0.665, 2.126, 26.448], [-1.413, 5.732, 26.351], [-3.541, 9.417, 26.348]]}}], "notes_on_the_results": {"notes": ["the search could add or remove atoms at the chemical potentials given, as if from a reservoir, and the interface energy includes what that gained; had the two crystals been their only source, with pure elements left over or the alloy's proportions shifted, the same cells would give 2.41 J/m², or less if those elements reacted in turn"]}, "run_times": ["structure search with the learned potential PET-MAD, 2 runs (152 to 226 atoms): 688 to 714 s each on 16 vCPUs (AMD EPYC).", "r²SCAN relaxation in our DFT code, 2 runs (152 to 226 atoms): 287 to 1,080 s each on 16 vCPUs (Intel Xeon).", "r²SCAN single point in our DFT code (152 atoms): 2,283 s on 16 vCPUs (Intel Xeon).", "r²SCAN single point in our DFT code (226 atoms): 218 s on 60 vCPUs (Intel Xeon)."]}